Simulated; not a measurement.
{"formula": "TaPtS5", "space_group": "Cmcm", "property": "band gap", "method": {"name": "HSE06, without phonons or spin–orbit coupling, but for the values that name the coupling", "program": "dft", "known_error": "In our tests HSE06 closed several narrow gaps, of up to 0.3 eV, and an optical one of 0.75 eV. A zero can also be false where the real crystal has a lower symmetry."}, "notes": ["The calculation keeps the crystal's symmetry, so it could miss a gap that needs orbitals or charges to order, or atoms to pair."], "values": {"band_gap_eV": 0.0, "band_gap_with_spin_orbit_eV": 0.0}, "structure": {"cell": {"a": 3.376, "b": 12.066, "c": 13.569}, "sites": [["Pt", "4a", 0, 0, 0], ["Ta", "4c", 0, 0.4964, 0.25], ["S", "4c", 0, 0.846, 0.25], ["S", "8f", 0, 0.1026, 0.1486], ["S", "8f", 0, 0.3941, 0.0801]], "relaxed_in": "r²SCAN+rVV10", "starting_structure": "a calculated one from the Open Quantum Materials Database"}, "ground_state": {"method": "r²SCAN+rVV10", "program": "dft", "energy_above_hull_meV_per_atom": 63, "band_gap_eV": 0.0, "band_gap_with_spin_orbit_eV": 0.0, "magnetic_order": "none"}, "notes_on_the_results": {"notes": ["When HSE06 is made self-consistent with spin–orbit coupling, there is still no gap."]}, "run_times": {"this_property": ["HSE06 single point with band energies (14 atoms, 54 k-points, bands at 10 k-points): 2.4 min on 16 vCPUs (AMD EPYC).", "HSE06 single point (14 atoms, 54 k-points): 85 s on 16 vCPUs (AMD EPYC).", "r²SCAN+SOC single point with band energies (14 atoms, 180 k-points, with a search for the band edges over many further k-points): 67 s on 16 vCPUs (AMD EPYC).", "HSE06+SOC single point with band energies (14 atoms, 54 k-points, bands at 4 k-points): 14 min on 32 vCPUs (AMD EPYC).", "r²SCAN single point (14 atoms, 48 k-points): 9 s on 4 vCPUs (AMD EPYC).", "r²SCAN single point (14 atoms, 320 k-points): 10 s on 16 vCPUs (AMD EPYC).", "r²SCAN single point with band energies (14 atoms, 225 k-points, bands at 188 k-points): 15 s on 16 vCPUs (AMD EPYC).", "Together these used 8.6 vCPU-hours."]}}